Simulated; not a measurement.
{"formula": "CrIrSe4", "space_group": "P2_1/c", "property": "band gap", "method": {"name": "HSE06, without phonons or spin–orbit coupling", "program": "dft", "known_error": "In our tests HSE06 left no gap in two magnets that are measured to have one of about 1 eV or more."}, "notes": ["The calculation keeps the crystal's symmetry, so it could miss a gap that needs orbitals or charges to order, or atoms to pair.", "Spin–orbit coupling, which is left out, can open a gap in a partly filled 4d or 5d shell.", "The remaining notes are on the crystal's structure and ground state.", "Without a U, r²SCAN can turn an insulating sulfide or selenide with moments into a metal, as r²SCAN did GaV₄S₈ in our tests, though most such metals had no gap in HSE06 either.", "r²SCAN can give a metal moments that are too large, or that the real one lacks, and can choose the wrong order."], "caution": "The crystal's structure or ground state is in some doubt; see the notes after the results.", "structure": {"cell": {"a": 6.065, "b": 6.032, "c": 6.045, "beta": 90.63}, "sites": [["Cr", "2a", 0, 0, 0], ["Ir", "2d", 0.5, 0, 0.5], ["Se", "4e", 0.1301, 0.1327, 0.3688], ["Se", "4e", 0.3668, 0.6307, 0.3668]], "relaxed_in": "r²SCAN", "starting_structure": "a calculated one from the Alexandria database"}, "values": {"band_gap_eV": 0.0}, "ground_state": {"method": "r²SCAN", "program": "dft", "energy_above_hull_meV_per_atom": 124, "band_gap_eV": 0.0, "band_gap_with_spin_orbit_eV": 0.0, "magnetic_order": "ferromagnetic", "kind_of_order_is_decided_in_this_method": false}, "notes_on_the_results": {"notes": ["Neither spin has a gap at the Fermi level in HSE06.", "The remaining notes are on the crystal's structure and ground state.", "The magnetic order is undecided, since the lowest states are too close to rank with confidence."]}, "run_times": {"this_property": ["HSE06 single point with band energies, 2 runs (12 atoms, 90 k-points, bands at 14 k-points, spin-polarised): 2.4 to 2.5 min each on 16 vCPUs (Intel Xeon).", "PBEsol+U single point, 6 runs (12 atoms, 16 k-points, spin-polarised): 11 to 13 s each on 4 vCPUs (Intel Xeon), summing to 72 s.", "PBEsol+U search for the lowest filling of the orbitals (12 atoms, 16 k-points, spin-polarised, light settings): 18 s on 4 vCPUs (Intel Xeon).", "Together these used 84 vCPU-minutes."]}}